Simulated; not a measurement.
{"formula": "NaCr2PaO8", "space_group": "I-4m2", "property": "Bader charges", "method": {"name": "r²SCAN, with Bader's analysis of the density", "program": "our DFT code", "known_error": "In our tests on over 100 crystals, our DFT code's and VASP's mean charges of an element differed by 0.01 e in the median, and by about 0.3 e at most, in perchlorates, where our DFT code's match a calculation with all the electrons."}, "notes": ["Sites are numbered by element in the order of the structure's list, and are given only where an element's atoms differ by 0.05 e or more.", "A Bader charge is not an oxidation state: in a salt it's usually smaller, and in an alloy it also counts how the atoms share the space.", "Our own script averages the atoms' charges, and gives any maximum of the density on a bond between two like atoms of a non-metal or metalloid to those atoms.", "The values leave out spin–orbit coupling.", "The remaining notes are on the crystal's structure and ground state.", "Few compounds of Pa have been made, so a missing competing phase is likelier than usual.", "r²SCAN can choose the wrong magnetic order, or give one to a crystal that really has none."], "caution": "The crystal's structure or ground state is in some doubt; see the notes after the results.", "structure": {"cell": {"a": 7.011, "c": 6.388}, "sites": [["Na", "2a", 0, 0, 0], ["Cr", "2b", 0, 0, 0.5], ["Cr", "2c", 0, 0.5, 0.25], ["Pa", "2d", 0, 0.5, 0.75], ["O", "8i", 0.2033, 0, 0.3394], ["O", "8i", 0.3192, 0, 0.9124]], "relaxed_in": "r²SCAN", "starting_structure": "a calculated one from the Alexandria database"}, "values": {"mean_charges_e": {"Na": 0.9, "Cr": 2.11, "Pa": 3.02, "O": -1.02}, "charges_of_unlike_sites_e": {"Cr1": 2.03, "Cr2": 2.18, "O1": -1.11, "O2": -0.93}, "mean_basin_volumes_Å3": {"Na": 7.7, "Cr": 7.6, "Pa": 15.2, "O": 14.9}}, "ground_state": {"method": "r²SCAN", "program": "our DFT code", "energy_above_hull_meV_per_atom": 76, "magnetic_order": "antiferromagnetic"}, "notes_on_the_results": {"notes": ["The remaining notes are on the crystal's structure and ground state.", "Without a U, the gap in r²SCAN of a compound with moments on an open d shell can be several times too narrow."]}, "run_times": {"this_property": ["Our DFT code, r²SCAN single point with Bader charges (24 atoms, 128 k-points, spin-polarised): 43 s on 16 vCPUs (Intel Xeon)."]}}